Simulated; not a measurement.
{"title": "Diffusion of C through Ni₂Si, as an interstitial", "series": ["C in silicides, between the sites", "Light impurities in Ni₂Si, between the sites"], "method": "Plane-wave PAW DFT in VASP 6.6.1, in a neutral periodic cell of the ideal crystal, of fixed size, with no spin–orbit coupling. The supercells have no spin, though PBEsol tested the guest's main structures for a moment. The learned potentials PET-OMat-S 1.0 and PET-MAD-S 1.6 proposed structures and shaped the optimiser's steps, and give none of the values. r²SCAN relaxed them with quicker settings: a coarse 2×2×2 k-mesh, a smearing of 0.2 eV, a cutoff of 400 eV, and softer PAW datasets, some with fewer semicore shells. Those also gave the guest's force constants, by central differences with the host held still. Its final energies are single points at 500 eV, with the recommended or harder datasets, on a 6×6×5 mesh in the coarse mesh's density (Harris's energy), extrapolated from a smearing of 0.1 eV to none. For those each structure was given any symmetry that it had within 0.1 Å, and stretched to those datasets' lattice, which was relaxed at 800 eV. r²SCAN+rVV10, PBEsol and RPBE gave single points at those structures on the coarse mesh, stretched to each one's own lattice (for r²SCAN+rVV10 only to first order, by the pressure), and take r²SCAN's correction for the mesh and its force constants. Each relaxed its own gases and elements.", "search": "Between them the potentials found 16 forms and tried 110 paths. r²SCAN's runs on those that could matter numbered 21 for single points, 1 for relaxations and 5 for searches for saddles. Each new saddle that converged was followed down to its ends. Twenty random cases were searched again, harder and from another seed but with the same potentials. They gave no path that was over 0.02 eV (1%) lower. The guest may push out a host atom that stays near, but the crystal has no other defect. In a real film, grain boundaries are often much faster than the lattice.", "definitions": "A migration barrier is the highest saddle of the lowest path found on which the guest can travel without end in those directions, over its lowest form. Directions are on the conventional cell's three axes. The diffusivity is a lone interstitial's, from harmonic transition-state theory for each hop found, summed over the crystal's network of them. It counts only the guest's own vibrations, and leaves out the host's, tunnelling, recrossing, expansion, melting and changes of phase. The theory fails where a barrier is under a few kT, and an error of 0.1 eV is 0.75 decades at 400 °C. The activation energy and D₀ are those of the tangent to ln D against 1/kT. The permeability is the interstitials' steady flux times a film's thickness, with 1 bar of each named gas on one side and no guest on the other. It assumes a dilute solution, surfaces in equilibrium with the gases, and that no compound of the guest forms, so under a reactive gas it's only a coefficient, to be scaled down to the guest's real activity. A relaxation volume is the defect's swelling of the crystal at a fixed shape: the rise in the cell's pressure times its volume, over the bulk modulus for an even scaling of the perfect crystal. A free crystal's can differ much where the crystal is anisotropic or its atoms shift under pressure, and a small one even in sign. The strain energy is roughly what the even swelling would release, and hasn't been taken off.", "known_errors": "The main method was set against measurements of B, C, N or O in compounds: 1 of its activation energies was off by 8% (0.17 eV too high). That had too few cases for a verdict. Any other quantity here is unchecked. In tests, a still finer mesh moved barriers by up to 0.04 eV (3%) in eight cases, harder datasets at 600 eV by up to 0.01 eV (1%) in six, and a self-consistent density by as much in five. The fine mesh's own correction can be 0.2 eV (about 10%), so the path that the coarse one chose may not be quite the lowest. The cell's size wasn't tested. Relaxation volumes come from the coarse mesh, and were up to 12% off for five interstitials, and probably about 20% for copper's vacancy, though one doubtful test gave 50%. A hop that seemed to lie well under the highest had only one single point, which can miss its top.", "host": {"name": "Ni₂Si", "structure": "Co₂Si type", "space_group": "Pnma (62)", "r²SCAN lattice constants, Å": [4.942, 3.697, 7.008], "r²SCAN bulk modulus, under a uniform stretch with no relaxation, GPa": 226, "supercell": "96 sites, about 10 Å or more from their images", "formation energy, eV per atom": {"r²SCAN": -0.54, "r²SCAN+rVV10": -0.55, "PBEsol": -0.63, "RPBE": -0.52}, "r²SCAN mean Bader charges, e": {"Ni": -0.29, "Si": 0.57}}, "traps": "In r²SCAN, the Ni vacancy binds this guest by 0.36 eV. In r²SCAN, the Si vacancy binds this guest by 1.41 eV. Such traps lower the effective diffusivity, but not the steady permeation by interstitials.", "values": {"migration barrier along [0 1 0], eV": {"static": {"r²SCAN": 0.9, "r²SCAN+rVV10": 0.89, "PBEsol": 0.85, "RPBE": 0.83}, "with zero-point energies": {"r²SCAN": 0.86, "r²SCAN+rVV10": 0.85, "PBEsol": 0.81, "RPBE": 0.79}}, "migration barrier within the (1 0 0) plane, eV": {"static": {"r²SCAN": 1.34, "r²SCAN+rVV10": 1.35, "PBEsol": 1.31, "RPBE": 1.19}, "with zero-point energies": {"r²SCAN": 1.3, "r²SCAN+rVV10": 1.3, "PBEsol": 1.27, "RPBE": 1.14}}, "migration barrier in all three dimensions, eV": {"static": {"r²SCAN": 1.46, "r²SCAN+rVV10": 1.47, "PBEsol": 1.38, "RPBE": 1.33}, "with zero-point energies": {"r²SCAN": 1.43, "r²SCAN+rVV10": 1.44, "PBEsol": 1.35, "RPBE": 1.29}}, "agreement": "r²SCAN, r²SCAN+rVV10, PBEsol and RPBE put the lowest static barrier from 0.83 to 0.90 eV, a spread of 8% of r²SCAN's value.", "diffusivity in the fastest direction": {"direction, in r²SCAN at 400 °C": "along [0 1 0]", "log₁₀ D, with D in m²/s": {"100 °C": {"r²SCAN": -18.3, "r²SCAN+rVV10": -18.1, "PBEsol": -17.5, "RPBE": -17.3}, "400 °C": {"r²SCAN": -12.9, "r²SCAN+rVV10": -12.8, "PBEsol": -12.5, "RPBE": -12.4}, "800 °C": {"r²SCAN": -10.4, "r²SCAN+rVV10": -10.3, "PBEsol": -10.1, "RPBE": -10.0}}, "activation energy at 400 °C, eV": {"r²SCAN": 0.9, "r²SCAN+rVV10": 0.88, "PBEsol": 0.84, "RPBE": 0.83}, "log₁₀ D₀ at 400 °C, with D₀ in m²/s": {"r²SCAN": -6.2, "r²SCAN+rVV10": -6.2, "PBEsol": -6.2, "RPBE": -6.2}}, "diffusivity in the slowest direction": {"direction, in r²SCAN at 400 °C": "along [1 0 0]", "log₁₀ D, with D in m²/s": {"100 °C": {"r²SCAN": -25.4, "r²SCAN+rVV10": -25.6, "PBEsol": -24.3, "RPBE": -23.5}, "400 °C": {"r²SCAN": -16.6, "r²SCAN+rVV10": -16.7, "PBEsol": -16.0, "RPBE": -15.6}, "800 °C": {"r²SCAN": -12.6, "r²SCAN+rVV10": -12.6, "PBEsol": -12.2, "RPBE": -11.9}}, "activation energy at 400 °C, eV": {"r²SCAN": 1.45, "r²SCAN+rVV10": 1.47, "PBEsol": 1.37, "RPBE": 1.32}, "log₁₀ D₀ at 400 °C, with D₀ in m²/s": {"r²SCAN": -5.8, "r²SCAN+rVV10": -5.7, "PBEsol": -5.7, "RPBE": -5.8}}, "log₁₀ of the permeability in the fastest direction, in atoms m⁻¹ s⁻¹": {"under CH₄ and H₂": {"100 °C": {"r²SCAN": -35.5, "r²SCAN+rVV10": -34.1, "PBEsol": -34.2, "RPBE": -33.5}, "400 °C": {"r²SCAN": -7.5, "r²SCAN+rVV10": -6.7, "PBEsol": -6.8, "RPBE": -6.4}, "800 °C": {"r²SCAN": 5.8, "r²SCAN+rVV10": 6.3, "PBEsol": 6.2, "RPBE": 6.5}}}}, "the lowest form, in r²SCAN": {"form": "The guest lies 1.61 Å from the nearest site, which is one of Si.", "guest's nearest atoms' distances, Å": {"Si": [1.82, 1.82], "Ni": [1.91, 1.91, 1.98, 1.98]}, "guest's Bader charge, e": -1.9, "guest's Bader volume, Å³": 9.8, "quanta of the guest's vibrations, meV": [65, 80, 105], "relaxation volume, Å³": 8.8, "strain energy of the fixed cell, eV": 0.05, "atoms around the guest (x y z from it, Å)": "Si -1.19 -0.99 -0.94; Si 1.19 0.99 0.94; Ni -0.19 -1.03 1.60; Ni 0.19 1.03 -1.60; Ni -1.68 0.97 0.41; Ni 1.68 -0.97 -0.41; Si -1.06 2.81 -0.82; Si 1.06 -2.81 0.82; Ni -0.21 2.81 1.45; Ni 0.21 -2.81 -1.45; Si -1.43 0.93 2.71; Si 1.43 -0.93 -2.71; Ni -2.28 0.91 -2.10; Ni 2.28 -0.91 2.10; Ni -1.64 -2.79 0.41; Ni 1.64 2.79 -0.41; Ni -0.83 -0.94 -3.15; Ni 0.83 0.94 3.15"}, "the highest saddle for travel along [0 1 0], in r²SCAN": {"on a hop in which": "the guest moves 1.85 Å", "form": "The guest lies 1.34 Å from the nearest site, which is one of Si.", "guest's nearest atoms' distances, Å": {"Si": [1.81, 2.2, 2.2], "Ni": [1.86, 1.9, 2.25, 2.25]}, "guest's Bader charge, e": -1.64, "guest's Bader volume, Å³": 9.6, "quanta of the guest's vibrations across the path, meV": [74, 92], "relaxation volume, Å³": 7.8, "strain energy of the fixed cell, eV": 0.04, "atoms around the guest (x y z from it, Å)": "Si 1.48 0.00 1.04; Ni 0.32 0.00 -1.83; Ni -1.83 0.00 0.48; Si -0.99 1.75 -0.89; Si -0.99 -1.75 -0.89; Ni -0.14 1.77 1.37; Ni -0.14 -1.77 1.37; Ni 1.74 1.77 -0.51; Ni 1.74 -1.77 -0.51; Si -1.39 0.00 2.71; Ni -2.19 0.00 -2.16; Ni 0.90 0.00 3.15"}, "the highest saddle for travel within the (1 0 0) plane, in r²SCAN": {"on a hop in which": "the guest moves 1.95 Å", "form": "The guest lies 1.35 Å from the nearest site, which is one of Si.", "guest's nearest atoms' distances, Å": {"Ni": [1.8, 1.89, 2.03, 2.15], "Si": [1.8, 2.19]}, "guest's Bader charge, e": -1.51, "guest's Bader volume, Å³": 9.2, "quanta of the guest's vibrations across the path, meV": [62, 104], "relaxation volume, Å³": 9.5, "strain energy of the fixed cell, eV": 0.06, "atoms around the guest (x y z from it, Å)": "Ni -1.68 -0.29 -0.55; Si 1.79 -0.22 0.08; Ni 0.15 1.78 0.64; Ni 0.08 -1.97 0.48; Ni 0.47 -0.23 -2.08; Si -1.20 -0.21 1.82; Si -0.87 1.64 -1.66; Ni 1.13 -0.19 2.28; Si -0.93 -2.09 -1.75; Ni 2.04 1.66 -1.22; Ni -2.39 1.65 1.18; Ni 2.06 -2.07 -1.24; Ni 2.60 1.66 1.29; Ni -2.41 -2.08 1.19"}, "the highest saddle for travel in all three dimensions, in r²SCAN": {"on a hop in which": "the guest moves 2.02 Å", "form": "The guest lies 1.32 Å from the nearest site, which is one of Ni.", "guest's nearest atoms' distances, Å": {"Ni": [1.77, 1.82, 2.22], "Si": [1.78]}, "guest's Bader charge, e": -1.33, "guest's Bader volume, Å³": 9.4, "quanta of the guest's vibrations across the path, meV": [79, 106], "relaxation volume, Å³": 10.7, "strain energy of the fixed cell, eV": 0.08, "atoms around the guest (x y z from it, Å)": "Ni -0.93 -0.71 -1.33; Si 0.33 -0.61 1.64; Ni 0.96 1.54 0.04; Ni 1.62 -0.44 -1.46; Si -1.94 1.27 -0.41; Ni 0.60 -2.32 0.03; Ni -1.08 1.32 1.84; Si 0.53 1.42 -2.28; Ni 2.54 -0.49 0.92; Ni -2.57 -0.56 0.82; Si -2.00 -2.44 -0.35; Ni 1.35 1.34 2.60; Ni -1.16 -2.40 1.93; Si 0.49 -2.37 -2.30; Ni -0.69 3.16 -0.96; Ni -1.75 1.35 -2.66; Si 3.17 1.37 -0.29; Si 0.17 3.22 1.32"}, "path": {"about": "These hops can be repeated without end, with any steps between forms that differ by under 0.35 Å, which are taken to have no barrier and aren't listed. Energies here are r²SCAN's with the quicker settings, which can be 0.1 eV or more off, over form A, which is the lowest. A form with no energy wasn't fully relaxed in DFT, and its shape may be a learned potential's.", "forms": {"A": {"energy, eV": 0.0, "form": "The guest lies 1.61 Å from the nearest site, which is one of Si.", "guest's nearest atoms' distances, Å": {"Si": [1.82, 1.82], "Ni": [1.91, 1.91, 1.98, 1.98]}}}, "hops": [{"from": "A", "to": "A", "in which": "the guest moves 1.85 Å", "top, eV": 0.89}]}, "run_times": ["a perfect crystal, relaxed in r²SCAN in VASP, 5 runs (1 to 12 atoms): 64 to 1,853 s each on 32 vCPUs (AMD EPYC, Intel Xeon).", "a perfect crystal, relaxed in PBEsol in VASP, 4 runs (1 to 12 atoms): 35 to 659 s each on 32 vCPUs (AMD EPYC, Intel Xeon).", "a perfect crystal, relaxed in RPBE in VASP, 4 runs (1 to 12 atoms): 33 to 1,436 s each on 32 vCPUs (AMD EPYC, Intel Xeon).", "a perfect crystal, relaxed in r²SCAN+rVV10 in VASP, 4 runs (1 to 12 atoms): 68 to 718 s each on 32 vCPUs (AMD EPYC, Intel Xeon).", "a reference gas, relaxed in r²SCAN in VASP, with its vibrations, 2 runs (2 to 5 atoms): 197 to 443 s each on 16 vCPUs (AMD EPYC).", "a reference gas, relaxed in PBEsol in VASP, with its vibrations, 2 runs (2 to 5 atoms): 195 to 223 s each on 16 vCPUs (AMD EPYC).", "a reference gas, relaxed in RPBE in VASP, with its vibrations, 2 runs (2 to 5 atoms): 90 to 269 s each on 16 vCPUs (AMD EPYC, Intel Xeon).", "a reference gas, relaxed in r²SCAN+rVV10 in VASP, with its vibrations, 2 runs (2 to 5 atoms): 550 to 2,214 s each on 16 vCPUs (AMD EPYC).", "single points in r²SCAN and r²SCAN+rVV10 in VASP, with Bader charges by critic2, and r²SCAN's levels on the fine mesh, 7 runs (96 to 97 atoms): 3,002 to 8,364 s each on 32 vCPUs (AMD EPYC, Intel Xeon).", "a PBEsol single point in VASP, on the coarse mesh, 7 runs (96 to 97 atoms): 351 to 741 s each on 16 vCPUs (AMD EPYC, Intel Xeon).", "a RPBE single point in VASP, on the coarse mesh, 7 runs (96 to 97 atoms): 411 to 774 s each on 16 vCPUs (AMD EPYC, Intel Xeon).", "a search for forms and paths with the learned potential PET-OMat-S 1.0, which only proposes structures (97 atoms): 753 s on 8 vCPUs (AMD EPYC).", "a search for forms and paths with the learned potential PET-MAD-S 1.6, which only proposes structures (97 atoms): 2,037 s on 8 vCPUs (AMD EPYC).", "the choice of the next runs, with any further paths from the learned potential PET-OMat-S 1.0, 4 runs: 2 to 3 s each on 4 vCPUs (AMD EPYC, Intel Xeon).", "a r²SCAN single point in VASP, to screen a proposed structure, 21 runs (97 atoms): 372 to 876 s each on 16 vCPUs (AMD EPYC, Intel Xeon).", "a r²SCAN relaxation in VASP, with the guest's force constants (97 atoms): 1,884 s on 32 vCPUs (AMD EPYC).", "a r²SCAN search for a saddle in VASP, with the guest's force constants and a descent to its ends, 5 runs (97 atoms): 1,649 to 6,555 s each on 32 vCPUs (AMD EPYC, Intel Xeon).", "PBEsol single points in VASP, with and without spin, 2 runs (97 atoms): 1,281 to 1,306 s each on 16 vCPUs (Intel Xeon)."]}